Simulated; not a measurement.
{"formula": "La2Ir3CuGe4", "space_group": "P-4m2", "property": "Mössbauer parameters", "of": {"nucleus": "193Ir"}, "method": {"name": "r²SCAN", "program": "dft", "known_error": "These runs use's own PAW data, which differ from the ground state's."}, "notes": ["Spin–orbit coupling is left out, which can move the gradients at and beside Ir. In our tests it moved some heavy elements' by next to nothing, and Bi's in Bi₂Se₃ by over half."], "values": {"sites": {"Ir1": {"isomer_shift_mm_per_s": 0.08, "quadrupole_splitting_mm_per_s": -0.78, "Vzz_1e21_V_per_m2": -5.08, "asymmetry": 0, "Vzz_axis": "along c"}, "Ir2": {"isomer_shift_mm_per_s": 0.71, "quadrupole_splitting_mm_per_s": 0.51, "Vzz_1e21_V_per_m2": 3.22, "asymmetry": 0.39, "Vzz_axis": "at right angles to c"}}, "mean_isomer_shift_mm_per_s": 0.5}, "structure": {"cell": {"a": 4.323, "c": 10.03}, "sites": [["La", "2g", 0, 0.5, 0.2543], ["Ir", "1a", 0, 0, 0], ["Ir", "2g", 0, 0.5, 0.6255], ["Cu", "1b", 0.5, 0.5, 0], ["Ge", "1c", 0.5, 0.5, 0.5], ["Ge", "1d", 0, 0, 0.5], ["Ge", "2g", 0, 0.5, 0.8711]], "relaxed_in": "r²SCAN", "starting_structure": "a calculated one from the Alexandria database"}, "ground_state": {"method": "r²SCAN", "program": "dft", "energy_above_hull_meV_per_atom": 45, "magnetic_order": "none"}, "notes_on_the_results": {"notes": ["The parameters are for atoms at rest. Velocities are for the γ ray of 73 keV. The splitting has the sign of eQVzz, for the ground level's tabulated quadrupole moment Q of +751 mb (Stone, IAEA, INDC(NDS)-0833, 2021). A site's number counts its element's sites in the structure's order.", "By Löwdin's projections in the DFT code, Ir1's d orbitals hold 8.13 electrons, and dxy + dx²−y² − (dxz + dyz)/2 − dz² is −0.16, with z along the axis of Vzz; Ir2's d orbitals hold 8.10 electrons, and dxy + dx²−y² − (dxz + dyz)/2 − dz² is +0.03, with z along the axis of Vzz. These counts move charge from anions to cations, so they compare only between sites with like neighbours, and to about 0.03 electron. A positive imbalance makes Vzz more positive, but uneven p orbitals, which aren't counted, often outweigh it.", "The isomer shift is against Ir metal, from the density at the nucleus by a straight line that is fitted to the measured shifts of 7 sites. So few sites make the known error itself unsure, and five of them are complex ions, which we calculated in salts of our own choice."]}, "run_times": {"this_property": ["r²SCAN single point with electric field gradients (10 atoms, 2,250 k-points): 2.1 min on 4 vCPUs (Intel Xeon).", "r²SCAN single point with electric field gradients on a coarser k-mesh as a check (10 atoms, 968 k-points): 70 s on 4 vCPUs (Intel Xeon).", "r²SCAN single point (10 atoms, 486 k-points): 58 s on 4 vCPUs (AMD EPYC).", "Together these used 17 vCPU-minutes."]}}